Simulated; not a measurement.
{"formula": "IrS2", "space_group": "C2/m", "property": "orbital make-up of the electronic states", "method": {"name": "r²SCAN, with Löwdin's projections of the states", "program": "our DFT code", "known_error": "In our tests on 61 crystals, our DFT code and VASP agreed within 0.05 eV on a centre and 1 point on a share nine times in ten, but another choice of orbitals often changes a share by 10 to 60% of itself, and typically moves a centre by 0.1 eV, or by 0.3 for an early metal's d and 0.7 for a metal's p."}, "notes": ["Our DFT code projects the states on free atoms' orbitals, made orthogonal by Löwdin's method, and our own script averages over energy, so counts and shares are approximate.", "A shell's centre is the mean energy of the middle 80% of its filled states, over all its element's atoms, and its marks are the means around their 10% and 90% points. Its count includes its share of the bonds, so a formally empty shell has one too.", "Energies are from the Fermi level, and states are counted down to −12 eV, or −17 for S 3p. A shell may have gaps between its marks, so its centre is a mean and needn't be a level. Weight in a distant band can pull a mark far out, and the centre too.", "Densities of states are of both spins, and are converged to about 5%, except beside narrow peaks and in dips. Those at the Fermi level are averaged over about 0.1 eV, so beside a steep edge they take in its tail.", "The rest of the states lies in shells that aren't named, such as most elements' outer s, or in no orbital, as between the atoms. Most metals' empty p shells aren't projected on, so their neighbours' counts and shares take in part of that weight.", "These states are calculated without spin–orbit coupling, which would split Ir 5d."], "structure": {"cell": {"a": 17.638, "b": 3.578, "c": 4.748, "beta": 90.24}, "sites": [["Ir", "2a", 0, 0, 0], ["Ir", "4i", 0.341, 0, 0.4924], ["S", "4i", 0.1211, 0, 0.7905], ["S", "4i", 0.2189, 0, 0.2628], ["S", "4i", 0.4572, 0, 0.7138]], "relaxed_in": "r²SCAN", "starting_structure": "a calculated one from the Alexandria database"}, "values": {"filled_shells": {"Ir 5d": {"electrons_per_atom": 7.5, "centre_eV": -3.83, "lower_mark_eV": -6.9, "upper_mark_eV": -1.5}, "S 3p": {"electrons_per_atom": 4.3, "centre_eV": -4.86, "lower_mark_eV": -7.6, "upper_mark_eV": -1.5}}, "states_at_the_fermi_level_per_eV_per_atom": 0.35, "mean_states_per_eV_per_atom_in_ranges_from_the_fermi_level": {"−1.5 to 0 eV": 0.36, "−0.3 to 0 eV": 0.25, "0 to 0.3 eV": 0.4, "0 to 1.5 eV": 0.33}, "shares_at_the_fermi_level_percent": {"S 3p": 59, "Ir 5d": 31, "the rest": 10}, "states_at_the_fermi_level_per_eV_per_atom_of_its_element": {"Ir 5d": 0.33, "S 3p": 0.31}}, "ground_state": {"method": "r²SCAN", "program": "our DFT code", "energy_above_hull_meV_per_atom": 49, "magnetic_order": "none"}, "notes_on_the_results": {"notes": ["Within 1.5 eV of the Fermi level the density of states, per eV and atom and averaged over about 0.1 eV, is highest (0.73) at −0.90 eV. Within 1.5 eV of the Fermi level it is lowest (0.083) at +0.85 eV.", "The remaining notes are on the crystal's structure and ground state.", "The crystal lies 49 meV per atom above another structure of this formula, a measured one (COD 1538595) in space group Pnma."]}, "run_times": {"this_property": ["Our DFT code, r²SCAN single point with density of states (9 atoms, 800 k-points, 5,054-point k-mesh for the density of states): 32 s on 16 vCPUs (AMD EPYC)."]}}